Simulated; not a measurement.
{"formula": "La2PdAuGe2", "space_group": "P-6m2", "property": "orbital make-up of the electronic states", "method": {"name": "r²SCAN, with Löwdin's projections of the states", "program": "our DFT code", "known_error": "In our tests on 61 crystals, our DFT code and VASP agreed within 0.05 eV on a centre and 1 point on a share nine times in ten, but another choice of orbitals often changes a share by 10 to 60% of itself, and typically moves a centre by 0.1 eV, or by 0.3 for an early metal's d and 0.7 for a metal's p."}, "notes": ["Our DFT code projects the states on free atoms' orbitals, made orthogonal by Löwdin's method, and our own script averages over energy, so counts and shares are approximate.", "A shell's centre is the mean energy of the middle 80% of its filled states, over all its element's atoms, and its marks are the means around their 10% and 90% points. Its count includes its share of the bonds, so a formally empty shell has one too.", "Energies are from the Fermi level, and states are counted down to −12 eV, or −17 for La 5d, Ge 4s and Ge 4p. A shell may have gaps between its marks, so its centre is a mean and needn't be a level. Weight in a distant band can pull a mark far out, and the centre too.", "Densities of states are of both spins, and are converged to about 5%, except beside narrow peaks and in dips. Those at the Fermi level are averaged over about 0.1 eV, so beside a steep edge they take in its tail.", "The rest of the states lies in shells that aren't named, such as most elements' outer s, or in no orbital, as between the atoms. Most metals' empty p shells aren't projected on, so their neighbours' counts and shares take in part of that weight.", "The d shell of La is wide enough to take in part of the neighbours' states, so its weight in the filled states and at the Fermi level can be too high.", "The f shell of La is empty in the free atom, so its count is mixed in from other states, and its weight in the filled states and at the Fermi level depends much on the projection.", "These states are calculated without spin–orbit coupling, which would split Au 5d."], "values": {"filled_shells": {"La 5d": {"electrons_per_atom": 1.9, "centre_eV": -2.26, "lower_mark_eV": -7.1, "upper_mark_eV": -0.3}, "La 4f": {"electrons_per_atom": 0.2, "centre_eV": -1.46, "lower_mark_eV": -4.8, "upper_mark_eV": -0.2}, "Pd 4d": {"electrons_per_atom": 9.2, "centre_eV": -3.12, "lower_mark_eV": -4.1, "upper_mark_eV": -1.8}, "Au 5d": {"electrons_per_atom": 9.5, "centre_eV": -4.98, "lower_mark_eV": -5.9, "upper_mark_eV": -3.8}, "Ge 4s": {"electrons_per_atom": 1.4, "centre_eV": -8.3, "lower_mark_eV": -9.4, "upper_mark_eV": -3.3}, "Ge 4p": {"electrons_per_atom": 3.1, "centre_eV": -2.02, "lower_mark_eV": -5.2, "upper_mark_eV": -0.3}}, "states_at_the_fermi_level_per_eV_per_atom": 0.34, "mean_states_per_eV_per_atom_in_ranges_from_the_fermi_level": {"−1.5 to 0 eV": 0.74, "−0.3 to 0 eV": 0.86, "0 to 0.3 eV": 0.29, "0 to 1.5 eV": 0.49}, "shares_at_the_fermi_level_percent": {"Ge 4p": 43, "La 5d": 30, "Pd 4d": 10, "La 4f": 6, "Au 5d": 4, "Ge 4s": 1, "the rest": 6}, "states_at_the_fermi_level_per_eV_per_atom_of_its_element": {"La 5d": 0.31, "La 4f": 0.057, "Pd 4d": 0.2, "Au 5d": 0.08, "Ge 4s": 0.011, "Ge 4p": 0.44}}, "structure": {"cell": {"a": 4.399, "c": 8.474}, "sites": [["La", "2g", 0, 0, 0.2417], ["Pd", "1c", "1/3", "2/3", 0], ["Au", "1f", "2/3", "1/3", 0.5], ["Ge", "1d", "1/3", "2/3", 0.5], ["Ge", "1e", "2/3", "1/3", 0]], "relaxed_in": "r²SCAN", "starting_structure": "a calculated one from the Open Quantum Materials Database"}, "ground_state": {"method": "r²SCAN", "program": "our DFT code", "energy_above_hull_meV_per_atom": 7, "magnetic_order": "none"}, "notes_on_the_results": {"notes": ["Within 1.5 eV of the Fermi level the density of states, per eV and atom and averaged over about 0.1 eV, is highest (1.30) at −0.35 eV. It stays above half of that from −0.62 to −0.08 eV. Within 1.5 eV of the Fermi level it is lowest (0.19) at +0.40 eV."]}, "run_times": {"this_property": ["Our DFT code, r²SCAN single point with density of states (6 atoms, 405 k-points, 2,312-point k-mesh for the density of states): 47 s on 4 vCPUs (AMD EPYC)."]}}